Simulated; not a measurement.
{"formula": "CaAsO3", "space_group": "P-1", "property": "refractive index and optical absorption", "method": {"name": "r²SCAN by independent particles, moved to HSE06's gap, without excitons, local fields, phonons or spin–orbit coupling", "program": "dft", "known_error": "In our tests on 54 crystals with direct gaps over 1.2 eV, it missed the refractive index measured below the gap by 3% on average, while Abbe numbers were about a quarter too high, and absorption near the edge was often only half the measured."}, "notes": ["Coordinates of k are in the reciprocal axes of the conventional cell.", "The remaining notes are on the crystal's structure and ground state.", "The gap in r²SCAN is typically 20 to 30% too narrow, by our tests."], "values": {"refractive_index_at_long_wavelengths": 1.78, "electronic_permittivity": 3.17, "refractive_index_at_589_nm": 1.81, "refractive_index_at_589_nm_by_polarisation": {"at 38° from a": 1.78, "at 25° from b": 1.82, "at 54° from a": 1.83}, "birefringence_at_long_wavelengths": 0.044, "birefringence_at_589_nm": 0.047, "abbe_number": 41, "onset_of_direct_absorption_at_1_per_μm_eV": 5.56, "onset_above_band_gap_eV": 0.19, "onset_of_direct_absorption_at_10_per_μm_eV": 5.61, "direct_absorption_at_589_nm_per_μm": 0, "efficiency_of_an_ideal_solar_cell_0.5_μm_thick_by_direct_absorption_percent": 0.0}, "structure": {"cell": {"a": 6.812, "b": 6.866, "c": 6.742, "alpha": 94.02, "beta": 109.9, "gamma": 99.83}, "sites": [["Ca", "2i", 0.2476, 0.3464, 0.3092], ["Ca", "2i", 0.2501, 0.8794, 0.5956], ["As", "2i", 0.2764, 0.3659, 0.7922], ["As", "2i", 0.2823, 0.8298, 0.1296], ["O", "2i", 0.1176, 0.8189, 0.8787], ["O", "2i", 0.1187, 0.201, 0.5649], ["O", "2i", 0.1945, 0.6601, 0.2623], ["O", "2i", 0.3489, 0.0471, 0.2938], ["O", "2i", 0.3962, 0.5377, 0.6701], ["O", "2i", 0.4698, 0.1887, 0.8778]], "relaxed_in": "r²SCAN", "starting_structure": "a guess, made by putting other elements into another crystal's structure, and relaxing or resizing it with learned potentials"}, "ground_state": {"method": "r²SCAN", "program": "dft", "energy_above_hull_meV_per_atom": 0, "magnetic_order": "none"}, "notes_on_the_results": {"notes": ["Every transition is moved up by 0.98 eV, which makes the least direct gap 5.56 eV, as in HSE06. The band gap in HSE06 is 5.36 eV, and without phonons nothing is absorbed between the two.", "The transition across r²SCAN's least direct gap, at a point near k = (0.42, 0.19, −0.48), is weak: its Kane energy 2|p|²/m is 0.28 eV, as a mean over polarisations. The first transition at that point whose mean Kane energy is 1 eV or more lies 0.97 eV higher. But absorption is strong just above that gap, so the transition across the least direct gap doesn't describe the edge.", "The polarisations' onsets lie close together: their spread, from where one reaches 1 per μm to where all do, is 0.06 eV.", "Up to 13 eV, the mean ε₂, smoothed, has peaks of 1.3 at 5.7 eV, 3.3 at 7.5 eV, 4.1 at 10.4 eV and 4.1 at 11.3 eV.", "The onsets share the error of HSE06's gap. In our tests on crystals other than halides to which it gave 4 to 6 eV, HSE06 missed 14 measured band gaps by 0.4 eV on average, nearly always too narrow, and 28 edges of absorption by as much, either way."]}, "run_times": {"this_property": ["HSE06 single point with band energies (20 atoms, 18 k-points, bands at 9 k-points): 34 s on 16 vCPUs (AMD EPYC).", "r²SCAN single point with independent-particle optics, 2 runs (20 atoms, 64 k-points): 16 s (1 k-point for the optics, 59 empty bands) and 4.2 min (82 empty bands) on 16 vCPUs (AMD EPYC).", "Together these used 80 vCPU-minutes."]}}